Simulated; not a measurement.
{"formula": "Ba4IrGa3", "space_group": "Pmm2", "property": "electric field gradients and quadrupole couplings", "method": {"name": "r²SCAN", "program": "dft", "known_error": "These runs use's own PAW data, which differ from the ground state's."}, "notes": ["The gradients are for atoms at rest. Vzz is the tensor's principal value of largest size. A coupling is the size of eQVzz/h, for the isotope's tabulated quadrupole moment Q (Stone, IAEA, INDC(NDS)-0833, 2021). A site's number counts its element's sites in the structure's order.", "Spin–orbit coupling is left out, which can move the gradients at and beside Ir. In our tests it moved some heavy elements' by next to nothing, and Bi's in Bi₂Se₃ by over half."], "caution": "Some of these results are doubtful; see the notes after them.", "values": {"sites": {"Ba1": {"Vzz_1e21_V_per_m2": 3.06, "asymmetry": 0.02, "isotope": "137Ba", "quadrupole_coupling_size_MHz": 17.5, "highest_NQR_line_MHz": 8.73}, "Ba2": {"Vzz_1e21_V_per_m2": -10.3, "asymmetry": 0.35, "isotope": "137Ba", "quadrupole_coupling_size_MHz": 58.8, "highest_NQR_line_MHz": 30.0}, "Ba3": {"Vzz_1e21_V_per_m2": -4.21, "asymmetry": 0.83, "isotope": "137Ba", "quadrupole_coupling_size_MHz": 24.0, "highest_NQR_line_MHz": 13.3}, "Ba4": {"Vzz_1e21_V_per_m2": -8.38, "asymmetry": 0.53, "isotope": "137Ba", "quadrupole_coupling_size_MHz": 47.8, "highest_NQR_line_MHz": 25.0}, "Ir": {"Vzz_1e21_V_per_m2": 17.3, "asymmetry": 0.83, "Vzz_axis": "along b", "isotope": "191Ir", "quadrupole_coupling_size_MHz": 340, "highest_NQR_line_MHz": 189}, "Ga1": {"Vzz_1e21_V_per_m2": -3.68, "asymmetry": 0.98, "isotope": "69Ga", "quadrupole_coupling_size_MHz": 15.2, "highest_NQR_line_MHz": 8.73}, "Ga2": {"Vzz_1e21_V_per_m2": -9.0, "asymmetry": 0.9, "isotope": "69Ga", "quadrupole_coupling_size_MHz": 37.2, "highest_NQR_line_MHz": 21.0}, "Ga3": {"Vzz_1e21_V_per_m2": -3.22, "asymmetry": 0.5, "isotope": "69Ga", "quadrupole_coupling_size_MHz": 13.3, "highest_NQR_line_MHz": 6.92}}}, "structure": {"cell": {"a": 4.502, "b": 5.022, "c": 11.832}, "sites": [["Ba", "1a", 0, 0, 0], ["Ba", "1b", 0, 0.5, 0.4719], ["Ba", "1c", 0.5, 0, 0.7011], ["Ba", "1d", 0.5, 0.5, 0.1967], ["Ir", "1a", 0, 0, 0.2979], ["Ga", "1b", 0, 0.5, 0.7929], ["Ga", "1c", 0.5, 0, 0.3851], ["Ga", "1d", 0.5, 0.5, 0.9005]], "relaxed_in": "r²SCAN", "starting_structure": "a calculated one from the Alexandria database"}, "ground_state": {"method": "r²SCAN", "program": "dft", "energy_above_hull_meV_per_atom": 48, "magnetic_order": "none"}, "notes_on_the_results": {"notes": ["By Löwdin's projections in the DFT code, Ir's d orbitals hold 8.24 electrons, and dxy + dx²−y² − (dxz + dyz)/2 − dz² is −0.08, with z along the axis of Vzz. These counts move charge from anions to cations, so they compare only between sites with like neighbours, and to about 0.03 electron. A positive imbalance makes Vzz more positive, but uneven p orbitals, which aren't counted, often outweigh it.", "The gradient at Ir is less sure than the known error says.", "At Ba1, Ba2, Ba3, Ba4, Ga1, Ga2 and Ga3, a coarser mesh of k-points may change the gradient by up to a quarter, or by 0.04 × 10²¹ V/m² where it is small.", "Where the asymmetry is near 1, Vzz's sign and axis say little."]}, "run_times": {"this_property": ["r²SCAN single point with electric field gradients (8 atoms, 1,430 k-points): 4.5 min on 4 vCPUs (Intel Xeon).", "r²SCAN single point with electric field gradients on a coarser k-mesh as a check (8 atoms, 704 k-points): 48 s on 4 vCPUs (Intel Xeon).", "r²SCAN single point (8 atoms, 336 k-points): 39 s on 4 vCPUs (Intel Xeon).", "Together these used 24 vCPU-minutes."]}}